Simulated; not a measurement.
{"formula": "Cs2NaHoCl6", "space_group": "Fm-3m", "property": "large polarons", "method": {"name": "r²SCAN+rVV10, by Fröhlich's model and Feynman's solution of it, from the band masses, the Born charges and the vibrations at Γ, with the response to a field in r²SCAN", "program": "our DFT code", "known_error": "In our tests on six simple semiconductors and halides, the electrons' coupling lay within 20% of the value that follows from measurements in five (listed by Devreese, arXiv:cond-mat/0004497) and was half of it in CuCl (whose measured phonon we took from memory), and holes, edges of d or f bands and compounds of Pb, Bi or Po weren't tested; none of those tests used our PAW files with 4f in the core."}, "notes": ["With 4f held in the core, the band edges are those of the other electrons, and the real crystal may have a 4f level between them.", "Masses are in electron masses, at the polar phonons' energy from each band edge, and α is the Fröhlich coupling. The model leaves out short-range forces, which can trap a carrier whatever its α.", "The remaining notes are on the crystal's structure and ground state.", "Ho is calculated as trivalent, with its 4f electrons held in the core, so their moment and levels are left out. Its PAW file is pslibrary's, regenerated with an added f projector that was set by agreement with VASP.", "The gap in r²SCAN+rVV10 is usually too narrow, but the 4f levels that are left out, above all Pr's and Tb's, can really lie inside a wide gap, and make the real one narrower still."], "caution": "Some of these results are doubtful; see the notes after them.", "values": {"electron_frohlich_coupling": 7.14, "electron_polaron_binding_meV": null, "electron_polaron_mass_m_e": null, "hole_frohlich_coupling": 9.58, "hole_polaron_binding_meV": null, "hole_polaron_mass_m_e": null, "mean_longitudinal_polar_phonon_meV": 21}, "structure": {"cell": {"a": 10.611}, "sites": [["Cs", "8c", 0.25, 0.25, 0.25], ["Na", "4a", 0, 0, 0], ["Ho", "4b", 0.5, 0.5, 0.5], ["Cl", "24e", 0.2548, 0, 0]], "relaxed_in": "r²SCAN+rVV10", "starting_structure": "a calculated one from the Materials Project"}, "ground_state": {"method": "r²SCAN+rVV10", "program": "our DFT code", "energy_above_hull_meV_per_atom": 0, "magnetic_order_without_4f_moments": "none"}, "notes_on_the_results": {"notes": ["ε∞ is 2.71 and ε₀ is 7.18, and 1/ε∞ − 1/ε₀, as a mean over directions, is 0.230. The longitudinal polar modes that screen most lie between 8 and 37 meV. One mean stands for them only roughly.", "Electrons, at Γ: the conductivity mass is 1.3, and α uses ⟨√m⟩² = 1.4, over 3 bands. Summed over the polar modes, α is 7.14, and with a mean phonon of 21 meV the length √(ħ/2mω) is 11.6 Å. The polaron is bound by 172 meV, and its mass is 26. The bands' mixing, which is left out, would make the polaron heavier. By direction and band, the masses run from about 0.89 to 4.0 or more, so one mass stands for them only roughly. The polaron's binding and mass count as no value, since so strongly coupled a carrier may well trap itself and hop, which a large polaron's model doesn't describe.", "Holes, at Γ: the conductivity mass is 2.1, and α uses ⟨√m⟩² = 2.5, over 3 bands. Summed over the polar modes, α is 9.58, and with a mean phonon of 21 meV the length √(ħ/2mω) is 8.6 Å. The polaron is bound by 261 meV, and its mass is 280. The bands' mixing, which is left out, would make the polaron heavier. By direction and band, the masses run from about 1.2 to 25 or more, so one mass stands for them only roughly. The polaron's binding and mass count as no value, since so strongly coupled a carrier may well trap itself and hop, which a large polaron's model doesn't describe."]}, "run_times": {"this_property": ["Our DFT code, r²SCAN+rVV10 finite-difference Γ-point phonons with their ground state (10 atoms, 3×3×3 k-mesh): 4.3 min on 16 vCPUs (AMD EPYC).", "Our DFT code, r²SCAN DFPT permittivity and Born charges with their ground state (10 atoms, 3×3×3 k-mesh, 4×4×4 k-mesh for the field's response in a reduced basis, 10×10×10 k-mesh for the sum of the electric susceptibility): 2.6 min on 4 vCPUs (AMD EPYC).", "Our DFT code, r²SCAN+rVV10 single point with band energies (10 atoms, 3×3×3 k-mesh, bands at 49 k-points): 16 s on 4 vCPUs (AMD EPYC).", "Together these used 81 vCPU-minutes."]}}